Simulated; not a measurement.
{"material": "amorphous Y₄₉Zr₃₀Hf₂₁ oxide", "nominal_atomic_percent": {"Hf": 7.62, "O": 63.7, "Y": 17.79, "Zr": 10.89}, "how_its_cells_were_made": "The learned potential PET-MAD-S 1.6 cooled 6 melts of about 101 atoms (starting temperature 4100 to 4500 K) at 90 to 98 K/ps, with its pressure corrected to DFT's, to 45% of their starting temperature, and then to 300 K in a few ps. VASP, in r²SCAN+rVV10 without spin, then relaxed each glass's atoms and volume at 0 K. Springs kept the hot anions from pairing. So fast a quench leaves more disorder than a real glass has, and the composition may really crystallise or unmix.", "cell": "Number 5 of 6. One cell's values scatter about the glass's.", "atoms_in_the_cell": {"Hf": 8, "O": 65, "Y": 18, "Zr": 11}, "structure": {"method": "A learned potential's quench, last relaxed in r²SCAN+rVV10 by our DFT code.", "cubic_cell_side_angstrom": 11.171, "positions_angstrom": {"Hf": [[7.46, 9.73, 9.08], [1.26, 3.34, 6.32], [7.67, 1.22, 0.44], [5.43, 3.66, 10.89], [8.72, 7.24, 0.35], [2.38, 10.27, 0.84], [8.06, 3.75, 2.45], [7.06, 4.99, 5.42]], "O": [[6.3, 1.83, 10.2], [9.06, 8.66, 10.04], [8.4, 8.87, 7.31], [8.81, 2.96, 9.04], [10.51, 6.24, 0.13], [6.48, 2.99, 1.36], [10.02, 6.35, 5.97], [8.88, 0.91, 7.05], [8.31, 5.74, 1.81], [0.23, 2.66, 9.94], [6.29, 10.98, 8.16], [7.06, 8.12, 1.06], [0.87, 10.86, 2.26], [3.89, 2.9, 9.77], [8.85, 11.13, 1.58], [4.36, 6.2, 8.69], [7.43, 6.22, 7.13], [7.52, 3.26, 6.19], [0.38, 2.83, 4.38], [6.19, 0.54, 1.79], [4.93, 9.62, 5.96], [0.45, 6.04, 3.1], [6.32, 4.5, 3.48], [2.49, 7.47, 4.09], [5.71, 5.72, 11.07], [9.9, 8.37, 1.65], [10.77, 0.38, 4.71], [6.74, 10.47, 10.83], [5.24, 1.11, 4.58], [3.8, 10.46, 2.2], [0.17, 0.02, 7.81], [5.08, 4.81, 5.96], [2.55, 8.18, 9.17], [8.92, 4.43, 4.2], [1.6, 5.04, 5.3], [3.43, 4.72, 3.46], [4.16, 9.65, 10.88], [2.6, 10.65, 4.88], [5.13, 7.25, 4.61], [2.15, 4.16, 7.88], [2.44, 2.25, 2.84], [2.23, 5.8, 10.78], [1.97, 8.2, 0.92], [0.95, 4.25, 1.33], [8.32, 6.09, 9.79], [8.06, 1.94, 3.49], [4.58, 7.87, 1.8], [2.51, 1.88, 5.81], [10.78, 5.73, 8.63], [7.57, 6.87, 4.34], [0.15, 8.4, 7.48], [6.17, 4.09, 8.86], [8.95, 2.91, 0.81], [2.77, 0.81, 11.03], [3.97, 3.64, 1.05], [8.96, 0.36, 9.92], [6.13, 8.2, 8.98], [10.44, 8.6, 4.61], [0.87, 10.15, 10.41], [2.77, 7.05, 6.69], [3.21, 10.54, 7.94], [4.79, 1.75, 7.48], [10.72, 2.84, 7.03], [6.16, 9.52, 3.36], [8.24, 10.36, 4.72]], "Y": [[9.4, 2.36, 5.29], [9.92, 4.27, 10.35], [0.84, 7.32, 5.48], [9.94, 10.2, 6.36], [1.76, 6.16, 8.65], [4.66, 2.92, 2.92], [3.9, 9.05, 3.86], [3.84, 7.31, 10.95], [4.23, 8.39, 7.76], [4.52, 0.57, 9.61], [6.18, 6.62, 2.51], [10.07, 10.14, 0.06], [6.92, 8.64, 5.41], [4.27, 3.85, 7.79], [7.11, 2.0, 7.98], [2.16, 2.9, 11.14], [10.03, 10.12, 3.16], [9.58, 6.58, 3.67]], "Zr": [[9.45, 6.9, 7.74], [3.62, 6.02, 5.02], [10.24, 1.61, 8.64], [1.37, 9.75, 8.56], [5.64, 9.69, 1.23], [4.04, 0.39, 6.17], [6.42, 6.07, 9.03], [6.84, 0.31, 3.68], [1.47, 4.14, 3.25], [0.96, 6.46, 1.13], [1.46, 0.87, 3.97]]}}, "density": {"method": "The volume that VASP's r²SCAN+rVV10 gave after the learned potential's quench.", "known_error": "It was 4% from the measured density (root mean square) in 45 oxide glasses and dense films.", "g_per_cm3": 6.04}, "thermal_conductivity": {"method": "Calculated by the harmonic theory of Allen and Feldman, in r²SCAN+rVV10 without spin, by our plane-wave PAW DFT code. That relaxed the cell's atoms again at its volume, to 0.003 eV/Å, and found its force constants by perturbation theory, at 500 eV and Γ. They were interpolated to 4×4×4 wavevectors, with the long-ranged forces of the Born charges. A mode's diffusivity sums its couplings to the others by the heat flux, and we gave that sum's delta function a Gaussian's standard deviation of 1 meV, which is four spacings of the lower half of the modes. The modes have Bose–Einstein statistics, and the structure is frozen at every temperature. Anharmonicity, the long free paths of sound waves, any electrons' heat and a film's interfaces are left out.", "known_error": "It usually reads low, and it failed its check on films. For about 55 bulk oxide glasses at room temperature, it gave a median 0.8 of the measured value, and 0.65 to 1.1 for eight in ten. About a quarter of those were measured as diffusivities, which we multiplied by our own heat capacities. For 19 oxide and nitride films the median was 0.8 too, but that range was 0.5 to 1.6, and it predicted the changes between one laboratory's films no better than assuming none. In–Zn and In–Ga–Zn oxides read 0.45 to 0.75, and no oxide of Hf or Zr could be checked. Other temperatures are nearly unchecked, and the cold values can be much lower still, as Si₃N₄'s was at 100 K.", "at_300_k_w_per_m_k": 0.897, "along_x_y_and_z_at_300_k_w_per_m_k": [0.917, 0.886, 0.888], "by_temperature_w_per_m_k": {"100 K": 0.457, "150 K": 0.631, "200 K": 0.753, "250 K": 0.838, "300 K": 0.897, "400 K": 0.969, "500 K": 1.01, "600 K": 1.03}}, "dielectric_response": {"method": "Perturbation theory in r²SCAN+rVV10 by our DFT code, on a shifted 2×2×2 mesh, with the ions' part from the harmonic modes at Γ. One soft mode can dominate that part in a cell.", "known_error": "These weren't themselves checked against measurements. In 356 oxide cells both constants were a median 2% above those of a method in VASP, whose static constant erred by about 25% against measured oxides. That one was 1.6 to 1.8 times too high for five of nine films with much La or Zr, and only 0.4 to 0.6 of the four highest measured constants, those of Nb₂O₅, SrTa₂O₆, LaLuO₃ and a bismuth borate.", "electronic_dielectric_constant": 4.12, "static_dielectric_constant": 18.8, "mean_born_charges_e": {"Hf": 4.85, "O": -2.49, "Y": 3.85, "Zr": 4.89}}, "run_times": ["r²SCAN+rVV10 relaxation, perturbation theory with a field and Allen–Feldman sums in our DFT code (102 atoms): 858 s on 16 vCPUs (AMD EPYC)."]}